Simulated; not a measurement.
{"formula": "Fe3NiN", "space_group": "Pm-3m", "property": "optical response and colour of a metal", "method": {"name": "r²SCAN", "program": "dft", "known_error": "In our tests on 21 metals, its reflectance near 633 nm missed the measured one by 4 percentage points in the median, but by 19 to 28 in copper, TiN and AuAl₂, and in an earlier test by 38 in VN."}, "notes": ["The spectrum is that of independent particles, without local fields or spin–orbit coupling. The free electrons' damping isn't calculated, but taken as 0.1 eV. The transitions between bands are smeared by 0.1 eV, and their lifetimes, which would smooth peaks and dips, are left out.", "A reflectance is a flat surface's at normal incidence, and the colour is that of its mirror reflection in daylight. They and ε are means over polarisations. The film is free-standing and has that mean ε, and the sunlight is AM1.5G. The sphere is far smaller than the wavelength, and a value for a range is a mean over photon energy. The dip is the lowest clear local minimum from 390 to 750 nm, and its place is only rough.", "These are the figures of the magnetic order that is given, and can change much with that order. The plasma energy and colour can be far off if the moments are false.", "The lowest plasmon is taken as the first energy at which ε₁ rises through zero with an ε₂ under 2, or under 5 if that zero is sharp. The strongest peak of energy loss can lie far higher. Over 8 eV ε₁ often grazes zero, so the plasmon can be many eV wide, and another zero could have counted. Its energy hasn't been tested against measurement.", "The remaining notes are on the crystal's structure and ground state.", "r²SCAN can give a metal moments that are too large, or that the real one lacks, and can choose the wrong order."], "caution": "The crystal's structure or ground state is in some doubt; see the notes after the results.", "values": {"unscreened_plasma_energy_of_free_electrons_eV": 3.68, "lowest_plasmon_eV": 12.93, "interband_onset_eV": null, "reflectance_percent": {"450 nm": 48, "550 nm": 48, "633 nm": 47, "650 nm": 48}, "permittivity_at_633_nm": {"ε1": 3.1, "ε2": 16}, "dip_in_reflectance": {"wavelength_nm": 410, "reflectance_percent": 41}, "interband_ε2": {"0.5 eV": 53, "0.75 eV": 33, "1 eV": 27, "1.25 eV": 20, "1.5 eV": 20, "2 eV": 15, "3 eV": 12, "5 eV": 7.1}, "colour_CIELAB": {"L*": 74, "a*": -4, "b*": 0, "C*": 4}, "sunlight_absorbed_by_an_opaque_piece_percent": 47, "daylight_through_a_10_nm_film_percent": 26, "absorption_of_a_small_sphere_in_water_um2_per_um3": {"400 to 700 nm": 14, "700 to 1350 nm": 6.2}, "mean_interband_ε2_from_800_to_2500_nm": 29}, "structure": {"cell": {"a": 3.766}, "sites": [["Fe", "3c", 0, 0.5, 0.5], ["Ni", "1a", 0, 0, 0], ["N", "1b", 0.5, 0.5, 0.5]], "relaxed_in": "r²SCAN", "starting_structure": "a calculated one from the Materials Project"}, "ground_state": {"method": "r²SCAN", "program": "dft", "energy_above_hull_meV_per_atom": 57, "magnetic_order": "ferromagnetic"}, "notes_on_the_results": {"notes": ["The mean ε₁ first rises through zero at 1.19 eV, but with an ε₂ of 22 that is too damped to count as a plasmon. The lowest zero that is sharp, or has little loss, is the plasmon at 12.93 eV.", "Up to 8 eV, the mean ε₂ of the transitions between bands has local peaks of 56 at 0.6 eV, 19 at 2.4 eV, 17 at 3.3 eV and 7.6 at 6.7 eV. It is already over 1 at 0.3 eV, the lowest energy that is looked at, so no onset is given. A clear window, in which it stays under 1 just above the plasmon, is looked for only where the plasmon lies under 5 eV.", "Between 0.5 and 5 eV, a small sphere of it in water absorbs with its most prominent peak at 2.88 eV, where its cross-section for each volume is 22 μm² per μm³ and ε is 1.4 + 12i. By 5 eV that cross-section has risen further, to 64. The sphere's plasmon needs ε₁ near −3.5 and a small ε₂.", "The remaining notes are on the crystal's structure and ground state.", "Learned potentials relaxed some other structures of this formula and put them higher, and DFT didn't calculate them, so one may still be lower."]}, "run_times": {"this_property": ["r²SCAN single point with independent-particle optics (5 atoms, 13×13×13 k-mesh, 39 empty bands, spin-polarised): 12 min on 4 vCPUs (Intel Xeon 6975P-C)."]}}